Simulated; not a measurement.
{"material": "Zn on H-terminated diamond(111)", "family": "contacts to diamond", "design": {"semiconductor": "diamond", "face": "(111)", "contact": "Zn", "termination": "H"}, "name": "Zn on H-terminated diamond(111)", "semiconductor": "diamond", "semiconductor_face": "(111)", "contact": "Zn", "contact_structure": "hcp", "contact_space_group": "P6_3/mmc", "spin": "none, so any magnetic order is left out", "terminating_element": "H", "segregated_element": null, "method": "Periodic cells of alternating semiconductor and contact, each with two interfaces and its own orientation of the contact, which takes the strain. The learned potential PET-MAD chose each cell's endings and arrangement. Our DFT code then relaxed all but the semiconductor's middle in r²SCAN (PAW, 480 eV). A barrier joins r²SCAN's Fermi level to the bulk's HSE06 band edges through the electrostatic potential in that middle, with spin–orbit coupling in the valence edge. It and the interface energy are means of the cell's two interfaces. The interface energy is against the bulk semiconductor and the strained contact, whose strain energy is the learned potential's, at the chemical potentials given, which are in the middle of any range that is left free, and against the pure element for any added atoms. That with no reservoir has each cell at the potentials that favour it least, of those that the two crystals allow. A relaxation has settled once its forces are under 0.12 eV/Å and the next step promises under 0.03 eV, or once they are under 0.35 eV/Å and two steps have gained under 0.03 eV.", "check_against_measurements": {"summary": "This method failed its comparison with measurements on such contacts. Against published hole barriers of 38 contacts on bare or terminated diamond, it was 0.62 eV off (root mean square), and 0.31 eV too high on average. The difference between two contacts or terminations was 0.66 eV off, which ties with the 0.67 eV of predicting none. Compounds and interface energies are unchecked. That comparison came before terminated faces were made to keep their order, and a rerun of most of those cases was no better. The calculated gap is 5.30 eV, against a measured 5.47 (as quoted by Baumann and Nemanich, Journal of Applied Physics 83, 2072, 1998). So these values are this method's, and aren't known to be a real contact's.", "properties": {}}, "notes": ["the interface energy includes the added atoms' binding, against their own gas or crystal, so it can be negative", "every interface is clean and at 0 K; the search lets the outer 3 to 4 Å of each crystal mix, which for a reactive metal can take up most or all of the contact, as that may be only 11 Å thick", "the search is short and can miss the lowest arrangement, and the barriers have no image lowering or band bending", "the k-mesh is shifted to leave out the zone's centre, so states at a band's very edge aren't sampled; a negative barrier means that the Fermi level lies in the band, and its size is rough", "VASP supplied the band edges' small steps from the k-mesh to the true extrema, and the spin–orbit shift", "each face has one terminating atom for each of its outer atoms, and the search favoured arrangements that keep that layer on it under the contact"], "caution": "Some of these results are doubtful; see the notes after them.", "electron_barrier_eV": 4.78, "hole_barrier_eV": 0.52, "hse06_band_gap_eV": 5.3, "interface_energy_J_per_m2": -0.6, "interface_energy_with_no_reservoir_J_per_m2": -0.6, "values_are": "means over the cells", "cells_without_a_result": 0, "barrier_standard_error_eV": 0.1, "barrier_standard_error_is": "from the 0.14 eV by which such a contact's cells usually scatter", "chemical_potentials_against_the_elements_eV": {"C": 0.0, "Zn": 0.0}, "cells": [{"contact_face": "(0001)", "contact_strains_percent": [-4.2, -4.2], "area_angstrom2": 38.4, "formula": "C140H14Zn42", "electron_barrier_eV": 4.79, "hole_barrier_eV": 0.51, "interface_energy_J_per_m2": -0.59, "k_mesh": [6, 6, 1], "largest_force_eV_per_angstrom": 0.201, "relaxation_settled": true, "thickest_mixed_layer_angstrom": 0.0, "contact_atoms": 42, "contact_atoms_over_3.6_angstrom_from_the_semiconductors": 42, "structure_from_the_learned_potential": {"lattice_angstrom": [[-1.259, 6.541, 0.0], [-5.035, -4.361, 0.0], [-0.263, 2.451, 40.653]], "species": ["Zn", "Zn", "Zn", "Zn", "Zn", "Zn", "Zn", "Zn", "Zn", "Zn", "Zn", "Zn", "Zn", "Zn", "H", "H", "H", "H", "H", "H", "H", "C", "C", "C", "C", "C", "C", "C", "C", "C", "C", "C", "C", "C", "C", "C", "C", "C", "C", "C", "C", "C", "C", "C", "C", "C", "C", "C", "C", "C", "C", "C", "C", "C", "C", "C", "C", "C", "C", "C", "C", "C", "C", "C", "C", "C", "C", "C", "C", "C", "C", "C", "C", "C", "C", "C", "C", "C", "C", "C", "C", "C", "C", "C", "C", "C", "C", "C", "C", "C", "C", "C", "C", "C", "C", "C", "C", "C", "C", "C", "C", "C", "C", "C", "C", "C", "C", "C", "C", "C", "C", "C", "C", "C", "C", "C", "C", "C", "C", "C", "C", "C", "C", "C", "C", "C", "C", "C", "C", "C", "C", "C", "C", "C", "C", "C", "C", "C", "C", "C", "C", "C", "C", "C", "C", "C", "C", "C", "C", "C", "C", "C", "C", "C", "C", "C", "C", "C", "C", "C", "C", "H", "H", "H", "H", "H", "H", "H", "Zn", "Zn", "Zn", "Zn", "Zn", "Zn", "Zn", "Zn", "Zn", "Zn", "Zn", "Zn", "Zn", "Zn", "Zn", "Zn", "Zn", "Zn", "Zn", "Zn", "Zn", "Zn", "Zn", "Zn", "Zn", "Zn", "Zn", "Zn"], "cartesian_positions_angstrom": [[-1.751, 6.282, -17.279], [-5.167, -2.128, -17.281], [-2.47, 1.298, -17.279], [-2.111, 3.79, -17.276], [-4.449, 2.856, -17.277], [-2.83, -1.194, -17.282], [-4.808, 0.364, -17.264], [-1.034, 1.087, -14.618], [-5.352, 1.71, -14.611], [-0.674, 3.578, -14.618], [-3.373, 0.153, -14.615], [-3.013, 2.644, -14.599], [-3.731, -2.339, -14.575], [-2.653, 5.136, -14.594], [-3.762, -2.176, -11.606], [-2.504, 4.373, -11.602], [-2.51, 0.009, -11.602], [-1.252, 2.187, -11.602], [-5.031, -4.351, -11.605], [-3.763, 2.186, -11.602], [-5.029, 0.004, -11.597], [-3.766, -2.174, -10.502], [-2.509, 4.369, -10.5], [-2.509, 0.008, -10.5], [-1.253, 2.188, -10.5], [-6.286, 2.188, -10.503], [-3.771, 2.19, -10.5], [-5.026, 0.007, -10.496], [-5.03, 2.915, -10.014], [-2.511, 2.915, -10.015], [-5.026, -1.449, -10.018], [-1.25, 0.734, -10.017], [-2.509, -1.446, -10.017], [-3.766, 0.736, -10.018], [-1.25, 5.096, -10.015], [-5.031, 2.916, -8.468], [-2.516, 2.914, -8.467], [-2.512, -1.446, -8.47], [-1.256, 5.095, -8.468], [-5.031, -1.447, -8.471], [-3.773, 0.733, -8.471], [-1.255, 0.734, -8.47], [-1.255, -0.718, -7.959], [-3.771, -0.72, -7.957], [-3.774, 3.643, -7.957], [-5.031, 1.461, -7.956], [-1.255, 3.641, -7.959], [-5.032, -2.9, -7.957], [-2.514, 1.459, -7.959], [-3.778, -0.721, -6.418], [-1.257, -0.722, -6.42], [-1.256, 3.636, -6.419], [-3.773, 3.64, -6.419], [-5.034, -2.902, -6.417], [-5.034, 1.456, -6.417], [-2.523, 1.459, -6.419], [-5.035, 0.004, -5.902], [0.003, 0.004, -5.903], [-2.518, 0.004, -5.905], [-3.779, 2.188, -5.903], [-3.774, -2.175, -5.906], [-2.514, 4.365, -5.904], [-1.261, 2.183, -5.904], [-3.776, 2.179, -4.363], [-2.516, -0.005, -4.365], [-5.034, -0.002, -4.363], [-6.294, 2.18, -4.364], [-3.777, -2.179, -4.366], [-1.26, 2.175, -4.364], [-2.514, 4.359, -4.364], [-5.037, -1.455, -3.851], [-1.256, 5.088, -3.852], [-3.773, 0.724, -3.85], [-5.035, 2.909, -3.85], [-1.259, 0.724, -3.851], [-2.516, 2.906, -3.849], [-2.516, -1.458, -3.85], [-5.036, -1.454, -2.313], [-1.259, 5.088, -2.313], [-3.777, 0.727, -2.313], [-5.036, 2.907, -2.313], [-1.259, 0.727, -2.313], [-2.518, 2.907, -2.313], [-2.518, -1.454, -2.313], [-3.777, -0.727, -1.799], [-5.036, 1.454, -1.799], [-2.518, 1.454, -1.799], [-3.777, 3.634, -1.799], [-5.036, -2.907, -1.799], [-1.259, 3.634, -1.799], [-1.259, -0.727, -1.799], [-3.777, -0.727, -0.257], [-5.036, 1.454, -0.257], [-2.518, 1.454, -0.257], [-3.777, 3.634, -0.257], [-5.036, -2.907, -0.257], [-1.259, 3.634, -0.257], [-1.259, -0.727, -0.257], [-2.518, 0.0, 0.257], [-3.777, 2.18, 0.257], [-1.259, 2.18, 0.257], [-2.518, 4.361, 0.257], [-3.777, -2.18, 0.257], [-5.036, 0.0, 0.257], [-1.259, 6.541, 0.257], [-2.518, 0.0, 1.799], [-3.777, 2.18, 1.799], [-1.259, 2.18, 1.799], [-2.518, 4.361, 1.799], [-3.777, -2.18, 1.799], [-5.036, 0.0, 1.799], [-1.259, 6.541, 1.799], [-1.259, 0.727, 2.313], [-2.518, 2.907, 2.313], [-5.036, -1.454, 2.313], [-1.259, 5.088, 2.313], [-2.518, -1.454, 2.313], [-3.777, 0.727, 2.313], [-5.036, 2.907, 2.313], [-1.262, 0.727, 3.851], [-2.518, 2.904, 3.849], [-5.037, -1.457, 3.85], [-1.259, 5.087, 3.85], [-2.515, -1.455, 3.85], [-3.778, 0.723, 3.851], [-5.037, 2.905, 3.851], [-3.777, -0.731, 4.364], [-1.26, 3.633, 4.362], [-5.036, 1.451, 4.365], [-1.259, -0.727, 4.365], [-3.776, 3.632, 4.362], [-2.522, 1.452, 4.366], [-5.037, -2.91, 4.367], [-1.262, 3.628, 5.903], [-3.778, -0.733, 5.906], [-1.259, -0.729, 5.904], [-5.039, 1.449, 5.906], [-3.78, 3.629, 5.904], [-2.522, 1.448, 5.906], [-5.04, -2.914, 5.908], [-2.52, 4.358, 6.415], [-1.263, 2.175, 6.416], [-2.518, -0.006, 6.418], [-3.78, -2.187, 6.42], [-3.78, 2.176, 6.418], [-5.038, -0.005, 6.416], [-1.26, 6.536, 6.421], [-2.522, 4.354, 7.959], [-1.263, 2.172, 7.959], [-2.522, -0.009, 7.962], [-3.781, 2.173, 7.962], [-3.78, -2.189, 7.965], [-5.039, -0.007, 7.96], [-0.003, -0.008, 7.963], [-2.521, 2.899, 8.444], [-5.039, 2.898, 8.449], [-2.521, -1.461, 8.45], [-5.04, -1.461, 8.444], [-1.263, 5.079, 8.447], [-3.78, 0.719, 8.446], [-1.262, 0.719, 8.446], [-2.516, 2.898, 9.547], [-2.52, -1.459, 9.553], [-5.035, 2.903, 9.553], [-5.037, -1.457, 9.546], [-1.267, 5.08, 9.55], [-3.78, 0.719, 9.548], [-1.262, 0.715, 9.548], [-5.053, 2.795, 12.519], [-3.076, 1.237, 12.547], [-2.715, 3.729, 12.551], [-3.435, -1.255, 12.561], [-5.414, 0.303, 12.555], [-0.738, 2.171, 12.562], [-1.097, -0.32, 12.559], [-1.991, -1.457, 15.21], [-1.631, 1.035, 15.213], [-3.969, 0.1, 15.216], [-3.61, 2.592, 15.224], [-5.947, 1.658, 15.22], [-4.328, -2.392, 15.224], [-1.272, 3.527, 15.224], [-2.724, 3.742, 17.922], [-5.421, 0.315, 17.923], [-1.105, -0.308, 17.925], [-3.083, 1.25, 17.92], [-5.062, 2.807, 17.915], [-0.746, 2.184, 17.924], [-3.443, -1.242, 17.922], [-2.005, -1.446, 20.672], [-5.961, 1.669, 20.668], [-1.645, 1.046, 20.674], [-3.624, 2.603, 20.67], [-4.343, -2.381, 20.67], [-1.286, 3.538, 20.669], [-3.983, 0.111, 20.674]]}, "structure_relaxed_in_r2scan": {"lattice_angstrom": [[-1.259, 6.541, 0.0], [-5.035, -4.361, 0.0], [-0.243, 2.501, 40.496]], "species": ["Zn", "Zn", "Zn", "Zn", "Zn", "Zn", "Zn", "Zn", "Zn", "Zn", "Zn", "Zn", "Zn", "Zn", "H", "H", "H", "H", "H", "H", "H", "C", "C", "C", "C", "C", "C", "C", "C", "C", "C", "C", "C", "C", "C", "C", "C", "C", "C", "C", "C", "C", "C", "C", "C", "C", "C", "C", "C", "C", "C", "C", "C", "C", "C", "C", "C", "C", "C", "C", "C", "C", "C", "C", "C", "C", "C", "C", "C", "C", "C", "C", "C", "C", "C", "C", "C", "C", "C", "C", "C", "C", "C", "C", "C", "C", "C", "C", "C", "C", "C", "C", "C", "C", "C", "C", "C", "C", "C", "C", "C", "C", "C", "C", "C", "C", "C", "C", "C", "C", "C", "C", "C", "C", "C", "C", "C", "C", "C", "C", "C", "C", "C", "C", "C", "C", "C", "C", "C", "C", "C", "C", "C", "C", "C", "C", "C", "C", "C", "C", "C", "C", "C", "C", "C", "C", "C", "C", "C", "C", "C", "C", "C", "C", "C", "C", "C", "C", "C", "C", "C", "H", "H", "H", "H", "H", "H", "H", "Zn", "Zn", "Zn", "Zn", "Zn", "Zn", "Zn", "Zn", "Zn", "Zn", "Zn", "Zn", "Zn", "Zn", "Zn", "Zn", "Zn", "Zn", "Zn", "Zn", "Zn", "Zn", "Zn", "Zn", "Zn", "Zn", "Zn", "Zn"], "cartesian_positions_angstrom": [[-1.686, 6.308, -17.289], [-5.103, -2.103, -17.213], [-2.394, 1.331, -17.422], [-2.039, 3.819, -17.375], [-4.371, 2.884, -17.26], [-2.755, -1.162, -17.319], [-4.735, 0.392, -17.218], [-1.108, 1.062, -14.746], [-5.415, 1.693, -14.698], [-0.743, 3.56, -14.731], [-3.438, 0.128, -14.62], [-3.081, 2.618, -14.656], [-3.797, -2.358, -14.636], [-2.725, 5.108, -14.702], [-3.785, -2.18, -11.623], [-2.528, 4.354, -11.616], [-2.519, -0.003, -11.624], [-1.263, 2.179, -11.62], [-5.039, -4.362, -11.618], [-3.782, 2.175, -11.619], [-5.033, -0.001, -11.618], [-3.782, -2.184, -10.519], [-2.522, 4.357, -10.513], [-2.521, -0.003, -10.52], [-1.263, 2.179, -10.517], [-6.298, 2.179, -10.515], [-3.78, 2.176, -10.515], [-5.038, -0.003, -10.515], [-5.039, 2.905, -10.029], [-2.52, 2.904, -10.026], [-5.038, -1.457, -10.028], [-1.262, 0.725, -10.028], [-2.524, -1.456, -10.029], [-3.778, 0.721, -10.028], [-1.263, 5.085, -10.028], [-5.037, 2.908, -8.48], [-2.52, 2.905, -8.477], [-2.522, -1.455, -8.479], [-1.263, 5.088, -8.479], [-5.038, -1.454, -8.479], [-3.78, 0.728, -8.48], [-1.261, 0.727, -8.477], [-1.263, -0.729, -7.965], [-3.781, -0.726, -7.968], [-3.778, 3.632, -7.965], [-5.038, 1.455, -7.966], [-1.26, 3.633, -7.968], [-5.036, -2.906, -7.965], [-2.523, 1.452, -7.961], [-3.778, -0.73, -6.424], [-1.262, -0.728, -6.426], [-1.261, 3.629, -6.424], [-3.779, 3.634, -6.424], [-5.036, -2.909, -6.422], [-5.036, 1.45, -6.425], [-2.519, 1.451, -6.42], [-5.038, -0.002, -5.91], [-0.002, -0.004, -5.913], [-2.518, -0.003, -5.911], [-3.778, 2.18, -5.907], [-3.777, -2.183, -5.91], [-2.52, 4.361, -5.912], [-1.26, 2.176, -5.908], [-3.775, 2.178, -4.363], [-2.518, -0.002, -4.37], [-5.035, -0.001, -4.367], [-6.294, 2.179, -4.37], [-3.776, -2.184, -4.368], [-1.259, 2.18, -4.366], [-2.517, 4.359, -4.369], [-5.034, -1.456, -3.853], [-1.259, 5.086, -3.851], [-3.774, 0.725, -3.854], [-5.034, 2.904, -3.853], [-1.258, 0.726, -3.854], [-2.517, 2.907, -3.854], [-2.518, -1.455, -3.853], [-5.036, -1.454, -2.313], [-1.259, 5.088, -2.313], [-3.777, 0.727, -2.313], [-5.036, 2.907, -2.313], [-1.259, 0.727, -2.313], [-2.518, 2.907, -2.313], [-2.518, -1.454, -2.313], [-3.777, -0.727, -1.799], [-5.036, 1.454, -1.799], [-2.518, 1.454, -1.799], [-3.777, 3.634, -1.799], [-5.036, -2.907, -1.799], [-1.259, 3.634, -1.799], [-1.259, -0.727, -1.799], [-3.777, -0.727, -0.257], [-5.036, 1.454, -0.257], [-2.518, 1.454, -0.257], [-3.777, 3.634, -0.257], [-5.036, -2.907, -0.257], [-1.259, 3.634, -0.257], [-1.259, -0.727, -0.257], [-2.518, 0.0, 0.257], [-3.777, 2.18, 0.257], [-1.259, 2.18, 0.257], [-2.518, 4.361, 0.257], [-3.777, -2.18, 0.257], [-5.036, 0.0, 0.257], [-1.259, 6.541, 0.257], [-2.518, 0.0, 1.799], [-3.777, 2.18, 1.799], [-1.259, 2.18, 1.799], [-2.518, 4.361, 1.799], [-3.777, -2.18, 1.799], [-5.036, 0.0, 1.799], [-1.259, 6.541, 1.799], [-1.259, 0.727, 2.313], [-2.518, 2.907, 2.313], [-5.036, -1.454, 2.313], [-1.259, 5.088, 2.313], [-2.518, -1.454, 2.313], [-3.777, 0.727, 2.313], [-5.036, 2.907, 2.313], [-1.258, 0.728, 3.852], [-2.515, 2.907, 3.854], [-5.035, -1.451, 3.854], [-1.257, 5.089, 3.854], [-2.516, -1.451, 3.853], [-3.774, 0.727, 3.853], [-5.034, 2.909, 3.854], [-3.775, -0.726, 4.368], [-1.258, 3.636, 4.367], [-5.032, 1.454, 4.365], [-1.256, -0.725, 4.367], [-3.774, 3.635, 4.367], [-2.516, 1.454, 4.369], [-5.035, -2.906, 4.366], [-1.258, 3.635, 5.911], [-3.776, -0.727, 5.912], [-1.258, -0.725, 5.911], [-5.033, 1.453, 5.909], [-3.775, 3.635, 5.911], [-2.516, 1.454, 5.913], [-5.033, -2.908, 5.909], [-2.517, 4.362, 6.425], [-1.255, 2.181, 6.424], [-2.518, -0.0, 6.425], [-3.774, -2.181, 6.424], [-3.775, 2.182, 6.422], [-5.034, 0.0, 6.424], [-1.256, 6.541, 6.423], [-2.517, 4.359, 7.973], [-1.256, 2.179, 7.972], [-2.515, -0.003, 7.973], [-3.776, 2.18, 7.971], [-3.773, -2.182, 7.972], [-5.034, -0.001, 7.972], [0.003, -0.003, 7.973], [-2.516, 2.904, 8.459], [-5.034, 2.906, 8.459], [-2.515, -1.456, 8.463], [-5.032, -1.454, 8.459], [-1.258, 5.084, 8.461], [-3.774, 0.725, 8.456], [-1.256, 0.725, 8.459], [-2.517, 2.904, 9.563], [-2.514, -1.457, 9.567], [-5.036, 2.904, 9.563], [-5.033, -1.457, 9.562], [-1.256, 5.084, 9.565], [-3.774, 0.724, 9.56], [-1.255, 0.726, 9.562], [-4.989, 2.811, 12.57], [-3.014, 1.245, 12.629], [-2.65, 3.736, 12.698], [-3.371, -1.243, 12.598], [-5.346, 0.324, 12.644], [-0.665, 2.192, 12.702], [-1.026, -0.306, 12.71], [-2.065, -1.502, 15.187], [-1.702, 0.992, 15.184], [-4.056, 0.052, 15.242], [-3.698, 2.547, 15.169], [-6.034, 1.608, 15.396], [-4.414, -2.44, 15.336], [-1.356, 3.48, 15.355], [-2.666, 3.773, 17.896], [-5.334, 0.344, 17.953], [-1.048, -0.278, 18.027], [-3.006, 1.288, 17.649], [-4.992, 2.831, 17.776], [-0.67, 2.209, 18.0], [-3.372, -1.209, 17.704], [-2.072, -1.445, 20.543], [-6.004, 1.664, 20.592], [-1.712, 1.048, 20.506], [-3.677, 2.603, 20.703], [-4.398, -2.389, 20.701], [-1.333, 3.539, 20.429], [-4.041, 0.103, 20.783]]}}, {"contact_face": "(0001)", "contact_strains_percent": [-4.2, -4.2], "area_angstrom2": 22.0, "formula": "C88H8Zn24", "electron_barrier_eV": 4.78, "hole_barrier_eV": 0.52, "interface_energy_J_per_m2": -0.6, "k_mesh": [6, 6, 1], "largest_force_eV_per_angstrom": 0.177, "relaxation_settled": true, "thickest_mixed_layer_angstrom": 0.0, "contact_atoms": 24, "contact_atoms_over_3.6_angstrom_from_the_semiconductors": 24, "structure_from_the_learned_potential": {"lattice_angstrom": [[5.035, 0.0, 0.0], [-2.518, 4.361, 0.0], [1.179, 1.516, 42.623]], "species": ["Zn", "Zn", "Zn", "Zn", "Zn", "Zn", "Zn", "Zn", "H", "H", "H", "H", "C", "C", "C", "C", "C", "C", "C", "C", "C", "C", "C", "C", "C", "C", "C", "C", "C", "C", "C", "C", "C", "C", "C", "C", "C", "C", "C", "C", "C", "C", "C", "C", "C", "C", "C", "C", "C", "C", "C", "C", "C", "C", "C", "C", "C", "C", "C", "C", "C", "C", "C", "C", "C", "C", "C", "C", "C", "C", "C", "C", "C", "C", "C", "C", "C", "C", "C", "C", "C", "C", "C", "C", "C", "C", "C", "C", "C", "C", "C", "C", "C", "C", "C", "C", "C", "C", "C", "C", "H", "H", "H", "H", "Zn", "Zn", "Zn", "Zn", "Zn", "Zn", "Zn", "Zn", "Zn", "Zn", "Zn", "Zn", "Zn", "Zn", "Zn", "Zn"], "cartesian_positions_angstrom": [[2.605, 3.054, -17.215], [0.087, 3.054, -17.204], [1.346, 0.873, -17.189], [3.864, 0.874, -17.179], [2.6, 0.135, -14.521], [0.083, 0.135, -14.518], [-1.176, 2.316, -14.513], [1.341, 2.315, -14.511], [1.26, 2.18, -11.605], [3.781, 2.175, -11.605], [0.002, 4.356, -11.607], [0.012, -0.004, -11.603], [3.777, 2.179, -10.502], [1.263, 2.179, -10.502], [-0.0, 4.358, -10.504], [-2.517, 4.358, -10.5], [0.002, 2.904, -10.017], [2.52, 2.908, -10.016], [3.776, 0.725, -10.02], [1.259, 0.725, -10.021], [2.519, 2.91, -8.474], [0.001, 2.91, -8.472], [3.778, 0.728, -8.478], [1.261, 0.73, -8.477], [1.261, 3.637, -7.962], [0.001, 1.454, -7.962], [2.52, 1.456, -7.964], [-1.259, 3.637, -7.962], [1.262, 3.636, -6.419], [2.521, 1.455, -6.423], [0.004, 1.455, -6.421], [-1.256, 3.638, -6.42], [0.003, 4.364, -5.907], [1.262, 2.181, -5.907], [3.78, 2.183, -5.906], [-2.514, 4.364, -5.906], [1.26, 2.184, -4.365], [2.519, 0.003, -4.368], [-1.257, 2.184, -4.364], [-0.0, 0.003, -4.366], [1.26, 0.728, -3.854], [0.002, 2.912, -3.852], [3.777, 0.728, -3.85], [2.519, 2.911, -3.85], [1.259, 0.727, -2.313], [0.0, 2.907, -2.313], [3.777, 0.727, -2.313], [2.518, 2.907, -2.313], [2.518, 1.454, -1.799], [1.259, 3.634, -1.799], [0.0, 1.454, -1.799], [-1.259, 3.634, -1.799], [2.518, 1.454, -0.257], [1.259, 3.634, -0.257], [0.0, 1.454, -0.257], [-1.259, 3.634, -0.257], [-1.259, 2.18, 0.257], [-2.518, 4.361, 0.257], [1.259, 2.18, 0.257], [0.0, 4.361, 0.257], [-1.259, 2.18, 1.799], [-2.518, 4.361, 1.799], [1.259, 2.18, 1.799], [0.0, 4.361, 1.799], [0.0, 2.907, 2.313], [1.259, 0.727, 2.313], [2.518, 2.907, 2.313], [3.777, 0.727, 2.313], [-0.001, 2.909, 3.851], [1.258, 0.727, 3.85], [2.517, 2.908, 3.851], [3.775, 0.729, 3.853], [-1.26, 3.635, 4.365], [-0.0, 1.454, 4.363], [1.258, 3.636, 4.362], [2.516, 1.454, 4.365], [1.258, 3.636, 5.903], [-1.261, 3.636, 5.904], [-0.003, 1.456, 5.903], [2.516, 1.456, 5.905], [2.516, 0.002, 6.415], [-1.26, 2.182, 6.417], [5.035, 0.003, 6.416], [1.256, 2.181, 6.416], [-1.264, 2.182, 7.957], [2.516, 4.363, 7.958], [-0.002, 4.363, 7.956], [1.257, 2.181, 7.958], [2.516, 2.909, 8.472], [-0.004, 2.908, 8.468], [1.258, 0.728, 8.473], [3.774, 0.73, 8.471], [2.513, 2.91, 10.015], [-0.004, 2.908, 10.012], [1.254, 0.728, 10.016], [3.771, 0.729, 10.014], [-0.006, 1.455, 10.498], [-1.263, 3.634, 10.498], [2.513, 1.456, 10.498], [1.253, 3.636, 10.498], [-0.002, 1.451, 11.601], [-1.263, 3.634, 11.6], [2.515, 1.454, 11.6], [1.258, 3.637, 11.6], [-0.011, 2.392, 14.602], [3.765, 0.212, 14.604], [2.507, 2.392, 14.604], [1.248, 0.212, 14.606], [1.258, 1.658, 17.267], [2.518, 3.838, 17.256], [-0.0, 3.838, 17.263], [3.776, 1.658, 17.281], [0.001, 2.392, 19.961], [1.259, 0.211, 19.982], [2.518, 2.392, 19.965], [3.777, 0.211, 19.967], [3.781, 1.66, 22.7], [2.522, 3.84, 22.734], [1.263, 1.66, 22.708], [0.004, 3.839, 22.723]]}, "structure_relaxed_in_r2scan": {"lattice_angstrom": [[5.035, 0.0, 0.0], [-2.518, 4.361, 0.0], [1.157, 1.542, 42.515]], "species": ["Zn", "Zn", "Zn", "Zn", "Zn", "Zn", "Zn", "Zn", "H", "H", "H", "H", "C", "C", "C", "C", "C", "C", "C", "C", "C", "C", "C", "C", "C", "C", "C", "C", "C", "C", "C", "C", "C", "C", "C", "C", "C", "C", "C", "C", "C", "C", "C", "C", "C", "C", "C", "C", "C", "C", "C", "C", "C", "C", "C", "C", "C", "C", "C", "C", "C", "C", "C", "C", "C", "C", "C", "C", "C", "C", "C", "C", "C", "C", "C", "C", "C", "C", "C", "C", "C", "C", "C", "C", "C", "C", "C", "C", "C", "C", "C", "C", "C", "C", "C", "C", "C", "C", "C", "C", "H", "H", "H", "H", "Zn", "Zn", "Zn", "Zn", "Zn", "Zn", "Zn", "Zn", "Zn", "Zn", "Zn", "Zn", "Zn", "Zn", "Zn", "Zn"], "cartesian_positions_angstrom": [[2.615, 3.026, -17.319], [0.097, 3.026, -17.243], [1.358, 0.837, -17.085], [3.875, 0.837, -17.168], [2.587, 0.136, -14.596], [0.066, 0.134, -14.59], [-1.194, 2.32, -14.647], [1.328, 2.322, -14.669], [1.257, 2.181, -11.615], [3.778, 2.186, -11.613], [-0.004, 4.358, -11.617], [0.002, -0.0, -11.616], [3.776, 2.182, -10.511], [1.257, 2.18, -10.512], [-0.002, 4.36, -10.513], [-2.519, 4.362, -10.514], [-0.001, 2.908, -10.023], [2.516, 2.909, -10.028], [3.775, 0.727, -10.028], [1.258, 0.727, -10.025], [2.516, 2.906, -8.478], [-0.001, 2.907, -8.473], [3.774, 0.727, -8.479], [1.259, 0.728, -8.477], [1.259, 3.634, -7.967], [-0.002, 1.453, -7.965], [2.517, 1.455, -7.962], [-1.262, 3.634, -7.966], [1.255, 3.636, -6.424], [2.515, 1.456, -6.421], [-0.002, 1.456, -6.422], [-1.262, 3.636, -6.423], [-0.003, 4.363, -5.909], [1.257, 2.183, -5.908], [3.774, 2.183, -5.909], [-2.522, 4.362, -5.911], [1.258, 2.182, -4.366], [2.516, 0.004, -4.368], [-1.262, 2.182, -4.368], [-0.003, 0.003, -4.37], [1.256, 0.729, -3.853], [-0.002, 2.909, -3.856], [3.775, 0.73, -3.852], [2.516, 2.91, -3.854], [1.259, 0.727, -2.313], [0.0, 2.907, -2.313], [3.777, 0.727, -2.313], [2.518, 2.907, -2.313], [2.518, 1.454, -1.799], [1.259, 3.634, -1.799], [0.0, 1.454, -1.799], [-1.259, 3.634, -1.799], [2.518, 1.454, -0.257], [1.259, 3.634, -0.257], [0.0, 1.454, -0.257], [-1.259, 3.634, -0.257], [-1.259, 2.18, 0.257], [-2.518, 4.361, 0.257], [1.259, 2.18, 0.257], [0.0, 4.361, 0.257], [-1.259, 2.18, 1.799], [-2.518, 4.361, 1.799], [1.259, 2.18, 1.799], [0.0, 4.361, 1.799], [0.0, 2.907, 2.313], [1.259, 0.727, 2.313], [2.518, 2.907, 2.313], [3.777, 0.727, 2.313], [0.002, 2.907, 3.854], [1.261, 0.728, 3.854], [2.519, 2.907, 3.854], [3.778, 0.727, 3.855], [-1.257, 3.634, 4.368], [0.002, 1.454, 4.37], [1.261, 3.634, 4.367], [2.521, 1.454, 4.37], [1.261, 3.636, 5.908], [-1.256, 3.634, 5.91], [0.001, 1.454, 5.911], [2.519, 1.454, 5.912], [2.52, 0.0, 6.423], [-1.257, 2.182, 6.424], [5.038, -0.0, 6.425], [1.26, 2.182, 6.423], [-1.258, 2.18, 7.967], [2.518, 4.362, 7.968], [0.001, 4.361, 7.965], [1.258, 2.182, 7.965], [2.518, 2.907, 8.478], [0.0, 2.908, 8.481], [1.26, 0.728, 8.481], [3.777, 0.727, 8.48], [2.521, 2.908, 10.027], [0.004, 2.906, 10.029], [1.261, 0.727, 10.03], [3.78, 0.728, 10.028], [0.003, 1.453, 10.517], [-1.256, 3.634, 10.514], [2.52, 1.454, 10.515], [1.263, 3.635, 10.514], [0.005, 1.451, 11.621], [-1.255, 3.635, 11.618], [2.52, 1.453, 11.618], [1.265, 3.636, 11.618], [0.015, 2.307, 14.734], [3.793, 0.137, 14.788], [2.535, 2.308, 14.734], [1.273, 0.135, 14.712], [1.243, 1.598, 17.394], [2.508, 3.782, 17.246], [-0.017, 3.783, 17.194], [3.765, 1.603, 17.415], [0.019, 2.311, 19.904], [1.275, 0.108, 20.279], [2.527, 2.311, 19.787], [3.79, 0.12, 19.769], [3.746, 1.667, 22.299], [2.488, 3.844, 22.872], [1.233, 1.682, 22.494], [-0.022, 3.845, 22.873]]}}], "notes_on_the_results": {"notes": ["at hole barriers under 0.59 eV the Fermi level is inside r²SCAN's own valence band, whose holes may hold the barrier up", "the learned potential has this contact's own cell up to 12% from r²SCAN's, so its choice of cells, and the strain energy that the interface energy rests on, are less sure"]}, "run_times": ["structure search with the learned potential PET-MAD, 2 runs (120 to 196 atoms): 862 to 1,898 s each on 16 vCPUs (AMD EPYC).", "r²SCAN relaxation in our DFT code, 2 runs (120 to 196 atoms): 295 to 400 s each on 16 vCPUs (AMD EPYC, Intel Xeon).", "r²SCAN single point in our DFT code, 2 runs (120 to 196 atoms): 127 to 1,630 s each on 16 vCPUs (AMD EPYC, Intel Xeon)."]}